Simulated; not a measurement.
{"formula": "Zr6Pd7Ga16", "space_group": "Fm-3m", "property": "phonon-limited electrical resistivity", "method": {"name": "An attempt at harmonic phonons and their coupling to the electrons by linear response in r²SCAN, without spin–orbit coupling", "program": "dft", "known_error": "In our tests, several metals that have been made had an imaginary phonon in PBEsol, and of the 48 that didn't, three had one in r²SCAN."}, "structure": {"cell": {"a": 12.408}, "sites": [["Zr", "24e", 0.305, 0, 0], ["Pd", "4a", 0, 0, 0], ["Pd", "24d", 0, 0.25, 0.25], ["Ga", "32f", 0.1227, 0.1227, 0.1227], ["Ga", "32f", 0.3413, 0.3413, 0.3413]], "relaxed_in": "r²SCAN", "starting_structure": "a calculated one from the Materials Project"}, "values": {"resistivity_300K_microohm_cm": null}, "ground_state": {"method": "r²SCAN", "program": "dft", "energy_above_hull_meV_per_atom": 50, "magnetic_order": "none"}, "notes_on_the_results": {"notes": ["No value is given. In r²SCAN it has an imaginary harmonic phonon, of 1.7i meV at q = (1, 0, 0) in the reciprocal axes of the cell that is given, which is small enough to be an error of the meshes or the functional. In that phonon, Ga has 70% of the atoms' mean square displacement, Zr 19% and Pd 11%. Of the mean square motion between Ga and its nearest neighbours (Ga and Pd), 2% is along the bonds and the rest across them. No larger mesh was tried, by our limits on a calculation's memory and time."]}, "run_times": {"this_property": ["r²SCAN single point (29 atoms, 3×3×3 k-mesh): 15 s on 4 vCPUs (AMD EPYC).", "r²SCAN single point (29 atoms, 6×6×6 k-mesh): 14 s on 16 vCPUs (AMD EPYC).", "r²SCAN relaxation (29 atoms, 5×5×5 k-mesh, 2 steps): 12 s on 16 vCPUs (AMD EPYC).", "r²SCAN DFPT electron–phonon coupling with its ground state, Boltzmann resistivity and Eliashberg equations, completed despite an imaginary phonon (29 atoms, 108 k-points, 4-point q-mesh, 2,048-point fine k- and q-mesh): 1.8 h on 60 vCPUs (Intel Xeon).", "Together these used 108 vCPU-hours."]}}